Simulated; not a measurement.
{"formula": "PbCuF6", "space_group": "P-1", "property": "magnetic ordering temperature, exchange couplings and magnons", "method": {"name": "r²SCAN+U (U = 3 eV on Cu) fit to collinear orders' energies, with a classical Monte Carlo", "program": "The DFT code and UppASD 6.0.2", "known_error": "Our tests had too few crystals with such spins to give its error."}, "notes": ["The couplings are from the energies of collinear orders, with the relaxed crystal held. 20 runs were made, in cells of up to 32 atoms. The k-meshes have 24 to 60 points.", "The Curie–Weiss temperature is much rougher than an ordering temperature, and can have the wrong sign where couplings compete.", "With the same couplings, quantum spins S would have mean-field and Curie–Weiss temperatures (S + 1)/S times as large as these classical ones.", "With a U the couplings and magnons may still be too strong. Classical spins order too low, which can hide that in the temperature.", "The values leave out spin–orbit coupling.", "The remaining notes are on the crystal's structure and ground state.", "In our tests on five chlorides and bromides, the gap in r²SCAN with a U was up to 1.5 eV too narrow. We have tested no fluoride, whose gap may be several eV too narrow.", "r²SCAN+U can choose the wrong magnetic order, or give one to a crystal that really has none.", "Where Cu is beyond divalent, the gap and the moments can be false: r²SCAN with a U gave both to LaCuO₃, whose films are paramagnetic metals (Wang et al., arXiv:2504.07369, 2025)."], "caution": "Some of these results are doubtful; see the notes after them.", "structure": {"cell": {"a": 5.073, "b": 5.091, "c": 5.527, "alpha": 63.49, "beta": 89.64, "gamma": 62.33}, "sites": [["Pb", "1a", 0, 0, 0], ["Cu", "1f", 0.5, 0, 0.5], ["F", "2i", 0.0921, 0.513, 0.2428], ["F", "2i", 0.2624, 0.8503, 0.7387], ["F", "2i", 0.3994, 0.8654, 0.2561]], "relaxed_in": "r²SCAN+U (U = 3 eV on Cu)", "starting_structure": "a calculated one from the Materials Project"}, "values": {"neel_temperature_K": null}, "ground_state": {"method": "r²SCAN+U", "program": "dft", "energy_above_hull_meV_per_atom": 0, "magnetic_order": "antiferromagnetic"}, "notes_on_the_results": {"notes": ["Without a U, this fit gave KCuF₃ five times its measured temperature, so with spins on Cu none of the figures below is given as a value.", "They are fitted to E = −Σ J e·e over pairs of unit vectors, so a positive J favours parallel spins. There are 7 couplings, out to 7.5 Å, which take in those of longer bonds. The fit misses the energies by 0.01 meV per spin, where those energies span 2.1 meV per spin. The spins are Cu 1.0 μB, by the orders' net moments.", "The chief couplings in meV, each with the first atom's number of such neighbours and how their spins lie: Cu–Cu −0.22 (2 at 5.07 Å, opposed), +0.14 (2 at 5.09 Å, parallel), +0.08 (2 at 5.26 Å, opposed), −0.56 (2 at 5.53 Å, opposed), +0.18 (2 at 5.60 Å, opposed), +0.15 (2 at 5.78 Å, parallel), +0.07 (2 at 7.48 Å, parallel).", "All of one atom's couplings add up to: Cu +1.74 meV. In such a sum each counts as positive where it favours this order. In the model, parallel spins lie 1.0 meV per spin above this order, with the structure held.", "In the model this order is stable against every small turn, so no spiral, canting or other order lies lower.", "In a classical Monte Carlo (UppASD) it orders at 3.8 K, against 6.7 K in mean field. In one direction the order has next to no stiffness, so the Monte Carlo's figure depends much on the shape of the sample that was simulated, and isn't given as a value. The Curie–Weiss temperature is −1.3 K for these classical spins.", "Magnons, by UppASD's linear spin-wave theory without anisotropy: their band is 4.9 meV wide, and long waves travel at 1.9 km/s in the fastest direction and 0.22 in the slowest."]}, "run_times": {"this_property": ["r²SCAN+U single point, 20 runs (spin-polarised): from 5 s (16 atoms, 48 k-points) to 43 s (32 atoms, 24 k-points) on 16 vCPUs, summing to 5.1 min.", "UppASD, classical Heisenberg Monte Carlo temperature scan with the model's ground state and spin waves (2 spins and 14 couplings per cell, supercells of some thousands of spins): 20 s on 16 vCPUs (AMD EPYC).", "Together these used 87 vCPU-minutes."]}}